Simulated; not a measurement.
{"formula": "Ni2MnTe3", "space_group": "C2/m", "property": "Bader charges", "method": {"name": "r²SCAN, with Bader's analysis of the density", "program": "our DFT code", "known_error": "In our tests on over 100 crystals, our DFT code's and VASP's mean charges of an element differed by 0.01 e in the median, and by about 0.3 e at most, in perchlorates, where our DFT code's match a calculation with all the electrons."}, "notes": ["Sites are numbered by element in the order of the structure's list, and are given only where an element's atoms differ by 0.05 e or more.", "A Bader charge is not an oxidation state: in a salt it's usually smaller, and in an alloy it also counts how the atoms share the space.", "Our own script averages the atoms' charges, and gives any maximum of the density on a bond between two like atoms of a non-metal or metalloid to those atoms.", "Electrons between the atoms, as in an electride, count as an atom's unless the density has a maximum there.", "The values leave out spin–orbit coupling.", "The remaining notes are on the crystal's structure and ground state.", "r²SCAN can give a metal moments that are too large, or that the real one lacks, and can choose the wrong order."], "caution": "The crystal's structure or ground state is in some doubt; see the notes after the results.", "values": {"mean_charges_e": {"Ni": 0.04, "Mn": 0.88, "Te": -0.32}, "charges_of_unlike_sites_e": {"Te1": -0.39, "Te2": -0.37, "Te3": -0.21}, "mean_basin_volumes_Å3": {"Ni": 14.1, "Mn": 12.7, "Te": 30.9}}, "structure": {"cell": {"a": 19.72, "b": 3.915, "c": 6.997, "beta": 97.87}, "sites": [["Ni", "4i", 0.047, 0, 0.1587], ["Ni", "4i", 0.2842, 0, 0.5909], ["Mn", "4i", 0.3497, 0, 0.9555], ["Te", "4i", 0.0794, 0, 0.8298], ["Te", "4i", 0.2537, 0, 0.2298], ["Te", "4i", 0.4122, 0, 0.635]], "relaxed_in": "r²SCAN", "starting_structure": "a calculated one from the Alexandria database"}, "ground_state": {"method": "r²SCAN", "program": "our DFT code", "energy_above_hull_meV_per_atom": 64, "magnetic_order": "ferrimagnetic"}, "notes_on_the_results": {"notes": ["The remaining notes are on the crystal's structure and ground state.", "Another structure of this formula, one from OQMD in space group P2_1/m, lies 16 meV per atom below the crystal."]}, "run_times": {"this_property": ["Our DFT code, r²SCAN single point with Bader charges (12 atoms, 400 k-points, spin-polarised): 59 s on 16 vCPUs (AMD EPYC)."]}}